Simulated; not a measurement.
{"formula": "Mg2Ag3Ga2", "space_group": "C2/m", "property": "orbital make-up of the electronic states", "method": {"name": "r²SCAN, with Löwdin's projections of the states", "program": "our DFT code", "known_error": "In our tests on 61 crystals, our DFT code and VASP agreed within 0.05 eV on a centre and 1 point on a share nine times in ten, but another choice of orbitals often changes a share by 10 to 60% of itself, and typically moves a centre by 0.1 eV, or by 0.3 for an early metal's d and 0.7 for a metal's p."}, "notes": ["Our DFT code projects the states on free atoms' orbitals, made orthogonal by Löwdin's method, and our own script averages over energy, so counts and shares are approximate.", "A shell's centre is the mean energy of the middle 80% of its filled states, over all its element's atoms, and its marks are the means around their 10% and 90% points. Its count includes its share of the bonds, so a formally empty shell has one too.", "Energies are from the Fermi level, and states are counted down to −12 eV, or −17 for Ga 4s and Ga 4p. A shell may have gaps between its marks, so its centre is a mean and needn't be a level. Weight in a distant band can pull a mark far out, and the centre too.", "Densities of states are of both spins, and are converged to about 5%, except beside narrow peaks and in dips. Those at the Fermi level are averaged over about 0.1 eV, so beside a steep edge they take in its tail.", "The rest of the states lies in shells that aren't named, such as most elements' outer s, or in no orbital, as between the atoms. Most metals' empty p shells aren't projected on, so their neighbours' counts and shares take in part of that weight."], "structure": {"cell": {"a": 9.823, "b": 4.447, "c": 6.294, "beta": 108.5}, "sites": [["Mg", "4i", 0.382, 0, 0.6237], ["Ag", "2a", 0, 0, 0], ["Ag", "4i", 0.3371, 0, 0.0833], ["Ga", "4i", 0.1114, 0, 0.67]], "relaxed_in": "r²SCAN", "starting_structure": "a calculated one from the Alexandria database"}, "values": {"filled_shells": {"Ag 4d": {"electrons_per_atom": 9.8, "centre_eV": -5.18, "lower_mark_eV": -6.2, "upper_mark_eV": -4.1}, "Ga 4s": {"electrons_per_atom": 1.4, "centre_eV": -6.78, "lower_mark_eV": -9.1, "upper_mark_eV": -2.2}, "Ga 4p": {"electrons_per_atom": 3.2, "centre_eV": -2.85, "lower_mark_eV": -6.5, "upper_mark_eV": -0.6}}, "states_at_the_fermi_level_per_eV_per_atom": 0.24, "mean_states_per_eV_per_atom_in_ranges_from_the_fermi_level": {"−1.5 to 0 eV": 0.33, "−0.3 to 0 eV": 0.22, "0 to 0.3 eV": 0.24, "0 to 1.5 eV": 0.24}, "shares_at_the_fermi_level_percent": {"Ga 4p": 56, "Ag 4d": 7, "Ga 4s": 5, "the rest": 31}, "states_at_the_fermi_level_per_eV_per_atom_of_its_element": {"Ag 4d": 0.041, "Ga 4s": 0.039, "Ga 4p": 0.47}}, "ground_state": {"method": "r²SCAN", "program": "our DFT code", "energy_above_hull_meV_per_atom": 37, "magnetic_order": "none"}, "notes_on_the_results": {"notes": ["Within 1.5 eV of the Fermi level the density of states, per eV and atom and averaged over about 0.1 eV, is highest (0.42) at −1.05 eV. Within 1.5 eV of the Fermi level it is lowest (0.20) at +0.45 eV."]}, "run_times": {"this_property": ["Our DFT code, r²SCAN single point with density of states (7 atoms, 486 k-points, 2,816-point k-mesh for the density of states): 38 s on 16 vCPUs (Intel Xeon)."]}}